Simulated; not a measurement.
{"formula": "Ca3Ga2Sb4", "space_group": "C2/c", "property": "refractive index and optical absorption", "method": {"name": "r²SCAN with spin–orbit coupling, by independent particles, with the shift that would give HSE06's gap without the coupling, and without excitons, local fields or phonons", "program": "dft"}, "notes": ["Optical spectrum by independent particles, in the DFT code with r²SCAN and spin–orbit coupling, on the structure that r²SCAN+rVV10 relaxed, without excitons, local fields or phonons. Each transition is smeared by 0.1 eV, which limits how well an onset is placed."], "caution": "Some of these results are doubtful; see the notes after them.", "structure": {"cell": {"a": 13.793, "b": 10.896, "c": 7.017, "beta": 92.96}, "sites": [["Ca", "4e", 0, 0.1046, 0.25], ["Ca", "8f", 0.1231, 0.3779, 0.9978], ["Ga", "8f", 0.2039, 0.1184, 0.5896], ["Sb", "8f", 0.1107, 0.3295, 0.4874], ["Sb", "8f", 0.1492, 0.0939, 0.9403]], "relaxed_in": "r²SCAN+rVV10", "starting_structure": "a guess, made by putting other elements into another crystal's structure, and relaxing or resizing it with learned potentials"}, "values": {"refractive_index_at_589_nm": null, "onset_of_direct_absorption_at_1_per_μm_eV": null}, "ground_state": {"method": "r²SCAN+rVV10", "program": "dft", "energy_above_hull_meV_per_atom": 50, "magnetic_order": "none"}, "notes_on_the_results": {"notes": ["Since the unshifted direct gap with the coupling is so narrow, none of the figures in these notes is given as a value.", "Every transition is moved up by 0.20 eV, which without the coupling would make the least direct gap 0.38 eV, as in HSE06. The coupling narrows r²SCAN's least direct gap by 0.07 eV, to 0.12 eV, which the shift makes 0.31 eV. It narrows r²SCAN's band gap by 0.08 eV, and the same change turns the 0.29 eV in HSE06 into 0.21 eV.", "Averaged over polarisations, absorption reaches 1 per μm (10⁴ cm⁻¹) at 1.19 eV, which is 0.98 eV above the band gap of 0.21 eV, and 10 per μm at 1.79 eV. At 589 nm (2.10 eV) it is 20 per μm. Direct absorption that is under 1 per μm, but can still matter in a thick piece, begins at the least direct gap of 0.31 eV.", "Some polarisation reaches 1 per μm at 1.14 eV, and at 1.25 eV all of them do, a spread of 0.11 eV. The first polarisation lies along b and the last at 46° from c, 90° apart.", "Up to 7 eV, the mean ε₂, smoothed by 0.1 eV, has a peak of 17 at 2.9 eV.", "With the ions held, the mean permittivity is 12.62 in the static limit, for a long-wave index of 3.55 and a birefringence of 0.306. At 589 nm the mean refractive index is 4.51 (3.90 at 43° from c, 4.65 at 40° from a and 4.93 along b), with a birefringence of 1.032. That photon's energy lies above the direct gap, so the index there is the real part of a complex one, and can change fast with the wavelength. The mean index rises by 0.0002 from 656 to 486 nm, for an Abbe number of 16998.8, which doesn't count, since the crystal absorbs at or near those wavelengths.", "Sunlight (AM1.5G) offers 69.0 mA/cm² above the band gap of 0.21 eV, of which a film 500 nm thick on a mirror, with no reflection at its front, absorbs 48.6 by direct transitions. With only the radiative loss of a perfect absorber with that gap, the film's efficiency would be 1.0%.", "Without the coupling, by the same functional and shift, absorption would reach 1 per μm at 1.27 eV, which is 0.98 eV above its band gap of 0.29 eV; the spread between polarisations would be 0.21 eV; at 589 nm the absorption would be 17 per μm and the index 4.57; the film's efficiency would be 2.6%.", "The shift exceeds the unshifted direct gap with the coupling, so the strength of the absorption near the edge is uncertain. With the coupling the unshifted direct gap is under 0.15 eV. In this sum one k-point at so narrow a gap stands for its whole cell of the mesh, or is missed, so the absorption near the edge and the permittivity can be out several times over.", "The remaining notes are on the crystal's structure and ground state.", "In r²SCAN+rVV10, a gap as narrow as this crystal's is often half the real one, or less."], "on_the_method": {"known_error": "Our tests don't cover a spectrum that fails its checks."}}, "run_times": {"this_property": ["r²SCAN single point (18 atoms, 24 k-points): 10 s on 4 vCPUs (AMD EPYC).", "r²SCAN single point (18 atoms, 90 k-points): 20 s on 16 vCPUs (Intel Xeon).", "r²SCAN single point with band energies, 4 runs (18 atoms, 48 k-points): from 8 s (bands at 15 k-points) to 64 s (bands at 83 k-points) on 16 vCPUs, summing to 1.7 min.", "HSE06 single point with band energies, 3 runs (18 atoms, 36 k-points): from 41 s (bands at 5 k-points) to 48 s (bands at 6 k-points) on 32 vCPUs (Intel Xeon), summing to 2.3 min.", "r²SCAN+SOC single point with band energies (18 atoms, 30 k-points, with a search for the band edges over many further k-points): 62 s on 16 vCPUs (Intel Xeon).", "r²SCAN+SOC ground state and band symmetries (18 atoms, 4×4×4 k-mesh): 5.9 min on 16 vCPUs (Intel Xeon).", "r²SCAN+SOC single point with independent-particle optics (18 atoms, 50 k-points, 400-point k-mesh for the optics, 478 bands): 16 min on 16 vCPUs (Intel Xeon).", "r²SCAN single point with independent-particle optics, 2 runs (18 atoms, 239 bands): 1.9 min (64 k-points, k·p interpolation between the k-points) and 2.0 min (50 k-points, 400-point k-mesh for the optics) on 16 vCPUs (Intel Xeon).", "Together these used 8.9 vCPU-hours."]}}